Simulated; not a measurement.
{"material": "amorphous B₆₁N₃₉ at 2.630 g/cm³", "family": "covalent amorphous films", "design": {"base": "B", "second": "N", "second_percent": 39, "third": null, "third_percent": 0, "fourth": null, "fourth_percent": 0, "packing": 79}, "nominal_atomic_percent": {"B": 61.0, "N": 39.0}, "method": "Learned potentials (NEPs) cooled 6 melts of about 100 atoms (starting temperature 4000 to 4400 K) at 9 to 140 K/ps, at the design's density. Of several coolings of each, the amorphous one of lowest energy was annealed by the learned potential PET-MAD. The amorphous ones were 4 from NEP89. r²SCAN+rVV10 then relaxed each glass's atoms at 0 K. Springs hindered gas molecules from forming while it was hot, and where there is Si they also hinder any O from bonding to C or H. The density is an input. So fast a quench leaves far more dangling bonds than a real film has, and the composition may really crystallise or unmix. VASP then calculated the cells in r²SCAN+rVV10 at one k-point, without spin. A cell counts as relaxed if no force is over 0.15 eV/Å. A learned potential proposes how the ions follow a strain or a field, and directions in which it slides are pinned. That can leave one cell's modulus a fifth too high. The moduli are Voigt's averages, an upper bound. Neighbours are counted within 0.4 Å of the sum of their covalent radii but not across four-membered rings, and their means are over the atoms other than hydrogen. The mean bond length averages each kind of bond's median, and leaves out bonds to hydrogen. The formation energy is from the elements' crystals and molecules, whose runs had their own cutoff and k-meshes, with no correction. The electrons' responses are plain r²SCAN's. The spectrum is of independent electrons on a finer mesh, with the empty bands raised by HSE06's shift. The index is at 633 nm, from ε∞ in a finite field, with that spectrum's dispersion. A defect's absorption can pull a cell's index below √ε∞.", "check_against_measurements": {"summary": "Against measurements on deposited films, at their measured densities, this method's mean error, and its root-mean-square error in a change, were: Young's modulus 15% high and 31% (9 cases, and 4 with no value); index 31% high and 76% (10 cases, and 7 with no value); dielectric constant κ 4% low and 23% (13 cases, and 1 with no value). Over amorphous materials of all sorts, they were 1% high and 2% for 50 bond lengths, and 1% high and 13% for 53 coordination numbers. The index did no better than predicting no change. No formation energy or thermal conductivity was compared.", "properties": {"Young's modulus": {"bar": "missed, with an error in a change of 31%, against a bar of 22% and 143% for predicting no change", "least_change_taken_as_resolved": "37%"}, "dielectric constant κ": {"bar": "missed, with an error in a change of 23%, against a bar of 15% and 40% for predicting no change", "least_change_taken_as_resolved": "27%"}, "mean bond length": {"bar": "missed, with an error in a change of 2.7% among films, against a bar of 2% and 22% for predicting no change", "least_change_taken_as_resolved": "4%"}, "mean coordination number": {"bar": "missed, with an error in a change of 13% (15% among films), against a bar of 10% and 69% for predicting no change", "least_change_taken_as_resolved": "17%"}}, "failed": {"refractive index": "an error in a change of 76%, against a bar of 3.5% and 18% for predicting no change"}}, "density_g_per_cm3": {"mean": 2.63, "standard_error": 0.0, "cells": 4}, "youngs_modulus_gpa": {"mean": 351.196, "standard_error": 10.368, "cells": 4}, "mean_coordination": {"mean": 3.765, "standard_error": 0.044, "cells": 4}, "mean_bond_length_angstrom": {"mean": 1.575, "standard_error": 0.004, "cells": 4}, "formation_energy_ev_per_atom": {"mean": -0.644, "standard_error": 0.014, "cells": 4}, "pressure_gpa": {"mean": 2.295, "standard_error": 1.785, "cells": 4}, "reuss_lower_bound_on_youngs_modulus_gpa": 321.692, "neighbours": {"B": {"B": {"number": 1.852, "median_distance_angstrom": 1.765}, "N": {"number": 2.16, "median_distance_angstrom": 1.493}}, "N": {"B": {"number": 3.378, "median_distance_angstrom": 1.493}}}, "notes_on_the_results": {"remarks": ["2 of the 6 melts ended with crystallites or stacked layers, and are left out.", "Cell 4 gave no response to a field. Its ε∞ was very uneven or far too large, as a level in the gap can make it, and is left out.", "HSE06's highest filled and lowest empty levels at Γ, which may be a defect's, lie 1.58, 0.66 eV apart in the cells. It puts the six levels on each side of the gap 0.68 eV further apart, on average, than r²SCAN does."]}, "run_times": ["melt and quenches on learned NEPs in LAMMPS, and an anneal on PET-MAD-S 1.6, 6 runs (100 atoms): 5,319 to 6,138 s each on 4 vCPUs (AMD EPYC).", "r²SCAN+rVV10 relaxation in VASP, 4 runs (100 atoms): 309 to 681 s each on 16 vCPUs (AMD EPYC, Intel Xeon).", "r²SCAN response to a field in VASP, 2 runs (100 atoms): 417 to 705 s each on 16 vCPUs (AMD EPYC, Intel Xeon).", "r²SCAN+rVV10 force constants in VASP, 2 runs (100 atoms): 651 to 696 s each on 16 vCPUs (AMD EPYC).", "r²SCAN+rVV10 elastic constants in VASP, 4 runs (100 atoms): 405 to 1,089 s each on 16 vCPUs (AMD EPYC, Intel Xeon).", "HSE06 levels in VASP, 2 runs (100 atoms): 51 to 75 s each on 16 vCPUs (AMD EPYC, Intel Xeon).", "r²SCAN optical spectrum in VASP, 2 runs (100 atoms): 269 to 320 s each on 16 vCPUs (AMD EPYC)."]}